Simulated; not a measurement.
{"formula": "KW3Cl9", "space_group": "P-31m", "property": "a calculation that gave no result", "of": {"calculation": "a fit to the energies of spin orders", "settings": {"transition": "Néel"}}, "method": {"name": "a fit to the energies of spin orders, for the crystal as relaxed in r²SCAN+U (U = 3 eV on W)", "program": "The DFT code for the ground state"}, "notes": ["Those differ slightly, which adds to the error of any difference between the runs, and can by itself fail a check.", "The remaining notes are on the crystal's structure and ground state.", "The gap in r²SCAN+U may be too narrow, but a U on Mo or W can also open a gap in a crystal that is really a metal.", "The magnetic orders were compared without spin–orbit coupling, which is strong on W, and can change which is lowest.", "r²SCAN+U can choose the wrong magnetic order, or give one to a crystal that really has none."], "caution": "The crystal's structure or ground state is in some doubt; see the notes after the results.", "structure": {"cell": {"a": 9.466, "c": 8.687}, "sites": [["K", "2c", "1/3", "2/3", 0], ["W", "6k", 0.1908, 0, 0.3531], ["Cl", "6j", 0.2091, 0.7909, 0.5], ["Cl", "6k", 0.2091, 0, 0.8229], ["Cl", "6k", 0.4004, 0, 0.191]], "relaxed_in": "r²SCAN+U (U = 3 eV on W)", "starting_structure": "a measured one from the Crystallography Open Database"}, "ground_state": {"method": "r²SCAN+U", "program": "dft", "energy_above_hull_meV_per_atom": 140, "magnetic_order": "antiferromagnetic"}, "notes_on_the_results": {"notes": ["The calculation in r²SCAN+U (U = 3 eV on W) gave no ordering temperature. The couplings were to be fitted to the energies of collinear orders. 13 runs were made, in cells of up to 52 atoms, of which 5 are left out, for moments that changed their sizes or directions. The k-meshes have 12 to 27 points. The order's distortion, which is averaged out of the structure, is left out of these runs too. It lowers the calculated order, so the model can understate that order's stability and its ordering temperature. That leaves too few to fix the couplings, so there are no values. Spins that turn over or change size with their order don't follow a Heisenberg model.", "The remaining notes are on the crystal's structure and ground state.", "Its volume ends 6% larger than in the measured structure from which it began, which is beyond the usual error.", "An estimate puts this formula's other structure higher. It rests on a stored DFT result in the DFT code's r²SCAN+U.", "The lowest calculated mixture of competing phases rests on the fitted energy of W, with which that metal's compounds are usually off by 0.1 eV for each of its atoms, and seldom by over 0.3. Alloys and other metal-rich compounds of W are left out in r²SCAN+U, and one of them might lower the mixture.", "In its magnetic order, a distortion shifts atoms by up to 0.09 Å, which is averaged out in the structure that is given.", "A U works against bonds between atoms of Mo or W, and favours moments in their place: in our tests with r²SCAN, it removed the pairs of MoO₂'s measured structure, and took the real La₂Mo₂O₇ from 9 to 67 meV per atom above the hull. Here such atoms have moments and lie near enough to bond, so those moments, the structure and any gap may be false, and the crystal may seem more stable than it is."]}, "run_times": {"this_calculation": ["r²SCAN+U single point, 8 runs (spin-polarised): from 32 s to 67 s (both of those: 26 atoms, 3×3×3 k-mesh) on 16 vCPUs (AMD EPYC), summing to 5.7 min.", "r²SCAN+U single point, 5 runs (spin-polarised): from 2.6 min (26 atoms, 3×3×3 k-mesh) to 6.4 min (52 atoms, 12 k-points) on 16 vCPUs (AMD EPYC), summing to 22 min.", "Together these used 7.5 vCPU-hours."]}}